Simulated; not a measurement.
{"formula": "C10H18", "space_group": "P2_1/c", "property": "effective masses", "method": {"name": "r²SCAN+rVV10 without spin–orbit coupling or phonons, as the bare bands' conductivity masses, averaged over each edge's carriers at 300 K", "program": "The DFT code and BoltzTraP2 26.3.1"}, "notes": ["A carrier's mass is the harmonic mean over directions.", "The distance to the next band is the least at one k-point, among the states within 0.1 eV of the edge.", "Values are capped at 50 mₑ. A heavier mass is only rough, and the interpolation's noise can make it far too light.", "Coordinates of k are in the reciprocal axes of the conventional cell.", "The remaining notes are on the crystal's structure and ground state.", "In a crystal of molecules, the gap in r²SCAN+rVV10 was typically 35 to 45% narrower than by G₀W₀ in our tests."], "caution": "Some of these results are doubtful; see the notes after them.", "structure": {"cell": {"a": 11.499, "b": 4.774, "c": 8.469, "beta": 106.59}, "sites": [["C", "4e", 0.0628, 0.061, 0.0096], ["C", "4e", 0.1253, 0.5641, 0.3901], ["C", "4e", 0.2521, 0.0569, 0.9106], ["C", "4e", 0.3149, 0.5826, 0.3], ["C", "4e", 0.4136, 0.7407, 0.3527], ["H", "4e", 0.0555, 0.2111, 0.4922], ["H", "4e", 0.0689, 0.5319, 0.2631], ["H", "4e", 0.12, 0.0275, 0.1361], ["H", "4e", 0.1328, 0.7084, 0.9083], ["H", "4e", 0.2441, 0.2824, 0.8842], ["H", "4e", 0.2738, 0.5547, 0.168], ["H", "4e", 0.3067, 0.0345, 0.0391], ["H", "4e", 0.4559, 0.6564, 0.7691], ["H", "4e", 0.4566, 0.7304, 0.9836]], "relaxed_in": "r²SCAN+rVV10", "starting_structure": "a measured one from the Crystallography Open Database"}, "values": {"electron_mass_mₑ": 2.3, "electron_masses_by_direction_mₑ": {"along b": 1.6, "at 12° from a": 1.8, "at 12° from the normal to the ab plane": 12}, "electron_density_of_states_mass_mₑ": 3.5, "effective_density_of_conduction_states_at_300_K_per_cm3": 1.7e+20, "conduction_bottom_at": "near k = (0.22, 0, −0.5)", "distance_to_the_next_conduction_band_eV": 0.0, "hole_mass_mₑ": 3.5, "hole_masses_by_direction_mₑ": {"along a": 1.8, "along b": 3.4, "normal to the ab plane": "over 50"}, "hole_density_of_states_mass_mₑ": 8.1, "effective_density_of_valence_states_at_300_K_per_cm3": 5.7e+20, "valence_top_at": "zone-boundary point k = (0.5, 0.5, −0.5)", "distance_to_the_next_valence_band_eV": 0.0}, "ground_state": {"method": "r²SCAN+rVV10", "program": "dft", "energy_above_hull_meV_per_atom": 109, "magnetic_order": "none"}, "notes_on_the_results": {"notes": ["Holes, whose edge lies at the zone-boundary point k = (0.5, 0.5, −0.5): 1.79 mₑ along a, 3.37 along b and 100 normal to the ab plane, with a harmonic mean of 3.47. Their density-of-states mass, with all bands and valleys, is 8.06 mₑ. Two bands meet at the edge, to within 5 meV.", "The remaining notes are on the crystal's structure and ground state.", "Its volume ends 8% smaller than in the measured structure from which it began. The calculation leaves out thermal and zero-point expansion."], "on_the_method": {"known_error": "We have no test on crystals of molecules or on bands as narrow as its holes', whose masses depend strongly on the functional, and whose real carriers often hop as small polarons."}}, "run_times": {"this_property": ["r²SCAN+rVV10 single point with band energies, 7 runs (56 atoms, 24 k-points): from 5 s (bands at 2 k-points) to 30 s (bands at 320 k-points) on 16 vCPUs (AMD EPYC), summing to 1.8 min.", "BoltzTraP2, band interpolation and Boltzmann transport (56 atoms, 6 bands, 587 irreducible k-points): 26 s on 4 vCPUs (AMD EPYC).", "Together these used 31 vCPU-minutes."]}}